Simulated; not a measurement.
{"formula": "Fe4CoB2P", "space_group": "I4/mcm", "property": "phonon spectrum", "method": {"name": "harmonic phonons by finite displacements in r²SCAN", "program": "Our DFT code for the forces and phonopy 4.13 for the interpolation, with our own scripts for the force constants and sums", "known_error": "In our tests of r²SCAN, 11 of 136 crystals with a measured structure had an imaginary mode, and in 7 crystals whose lowest mode was at 20i to 73i cm⁻¹, VASP's lay within 9 cm⁻¹ of it."}, "notes": ["The force constants are from frozen waves at 4 distinct wavevectors, on a superlattice that is at least 10 Å across.", "The electrons are smeared by 0.15 eV, which weakens any anomaly that comes from the Fermi surface.", "The zone's boundary is listed only where a wave doubles the cell.", "The k-points can move a metal's low modes far: in our tests a denser mesh raised one by half in one metal, and made a large imaginary one real in another.", "The dispersion's lines are in the reciprocal axes of the conventional cell, and run from Γ up to the wave that doubles the primitive cell. A point with * is interpolated, which is least sure for the lowest branches, and can make a real mode imaginary.", "A negative frequency is an imaginary one.", "Wavevectors q are in the reciprocal axes of the conventional cell.", "The remaining notes are on the crystal's structure and ground state.", "r²SCAN puts the magnetic metals Cr, Fe and Co too low in energy beside many of their compounds, so one that has been made can seem unstable, most of all where that element is among its competing phases.", "r²SCAN can give a metal moments that are too large, or that the real one lacks, and can choose the wrong order."], "caution": "Some of these results are doubtful; see the notes after them.", "structure": {"cell": {"a": 5.398, "c": 10.393}, "sites": [["Fe", "16l", 0.1682, 0.6682, 0.14], ["Co", "4c", 0, 0, 0], ["B", "8h", 0.3795, 0.8795, 0], ["P", "4a", 0, 0, 0.25]], "relaxed_in": "r²SCAN", "starting_structure": "a calculated one from the Materials Project"}, "values": {"has_imaginary_modes": true, "most_imaginary_frequency_cm-1": -47, "most_imaginary_at": "q = (0, 0, 1)", "highest_frequency_cm-1": 643, "optical_frequencies_at_gamma_cm-1": [86, 141, 141, 147, 161, 161, 170, 170, 178, 187, 187, 190, 203, 205, 210, 211, 214, 214, 225, 243, 253, 253, 263, 263, 285, 287, 311, 315, 319, 350, 350, 372, 372, 484, 484, 495, 518, 518, 527, 527, 529, 533, 546, 625, 629], "frequencies_at_zone_boundary_cm-1": {"q = (0, 0, 1)": [-47, 103, 103, 128, 143, 143, 144, 144, 172, 172, 181, 181, 188, 196, 196, 197, 206, 213, 217, 217, 223, 238, 252, 256, 256, 259, 261, 271, 287, 287, 313, 347, 358, 358, 364, 364, 465, 487, 487, 504, 505, 505, 512, 521, 521, 544, 639, 640], "q = (1/2, 0, 1/2)": [70, 70, 119, 119, 133, 133, 161, 161, 168, 168, 181, 181, 185, 185, 204, 204, 213, 213, 214, 214, 222, 222, 235, 235, 259, 259, 275, 275, 292, 292, 309, 309, 359, 359, 363, 363, 479, 479, 494, 494, 522, 522, 526, 526, 533, 533, 638, 638], "q = (1/2, 1/2, 0)": [92, 92, 103, 128, 135, 140, 146, 151, 153, 163, 165, 171, 180, 185, 188, 211, 219, 224, 224, 234, 238, 240, 251, 255, 258, 265, 273, 274, 281, 295, 296, 314, 320, 362, 363, 366, 475, 482, 504, 504, 510, 513, 518, 529, 529, 534, 628, 639]}, "dispersion_cm-1": {"(ζ, 0, 0)": {"ζ = 0": [0, 0, 0, 86, 141, 141, 147, 161, 161, 170, 170, 178, 187, 187, 190, 203, 205, 210, 211, 214, 214, 225, 243, 253, 253, 263, 263, 285, 287, 311, 315, 319, 350, 350, 372, 372, 484, 484, 495, 518, 518, 527, 527, 529, 533, 546, 625, 629], "ζ = 1/2*": [58, 84, 97, 126, 139, 147, 152, 161, 171, 177, 179, 179, 181, 189, 190, 198, 212, 214, 214, 215, 223, 226, 239, 244, 258, 259, 272, 274, 279, 300, 306, 317, 353, 356, 364, 368, 479, 480, 491, 500, 520, 520, 528, 529, 529, 533, 637, 639], "ζ = 1": [-47, 103, 103, 128, 143, 143, 144, 144, 172, 172, 181, 181, 188, 196, 196, 197, 206, 213, 217, 217, 223, 238, 252, 256, 256, 259, 261, 271, 287, 287, 313, 347, 358, 358, 364, 364, 465, 487, 487, 504, 505, 505, 512, 521, 521, 544, 639, 640]}, "(ζ, ζ, 0)": {"ζ = 0": [0, 0, 0, 86, 141, 141, 147, 161, 161, 170, 170, 178, 187, 187, 190, 203, 205, 210, 211, 214, 214, 225, 243, 253, 253, 263, 263, 285, 287, 311, 315, 319, 350, 350, 372, 372, 484, 484, 495, 518, 518, 527, 527, 529, 533, 546, 625, 629], "ζ = 1/4*": [76, 77, 80, 125, 138, 152, 153, 154, 155, 165, 171, 173, 178, 181, 184, 203, 204, 214, 219, 221, 222, 233, 234, 257, 258, 262, 264, 285, 291, 303, 306, 308, 338, 359, 367, 371, 475, 483, 498, 514, 516, 517, 526, 529, 536, 540, 632, 633], "ζ = 1/2": [92, 92, 103, 128, 135, 140, 146, 151, 153, 163, 165, 171, 180, 185, 188, 211, 219, 224, 224, 234, 238, 240, 251, 255, 258, 265, 273, 274, 281, 295, 296, 314, 320, 362, 363, 366, 475, 482, 504, 504, 510, 513, 518, 529, 529, 534, 628, 639]}, "(0, 0, ζ)": {"ζ = 0": [0, 0, 0, 86, 141, 141, 147, 161, 161, 170, 170, 178, 187, 187, 190, 203, 205, 210, 211, 214, 214, 225, 243, 253, 253, 263, 263, 285, 287, 311, 315, 319, 350, 350, 372, 372, 484, 484, 495, 518, 518, 527, 527, 529, 533, 546, 625, 629], "ζ = 1/2*": [-26, 67, 67, 93, 140, 140, 160, 160, 166, 166, 176, 188, 193, 193, 198, 205, 207, 207, 208, 210, 210, 237, 239, 253, 253, 269, 276, 276, 278, 295, 314, 334, 356, 356, 366, 366, 480, 485, 485, 512, 512, 517, 523, 524, 524, 545, 632, 635], "ζ = 1": [-47, 103, 103, 128, 143, 143, 144, 144, 172, 172, 181, 181, 188, 196, 196, 197, 206, 213, 217, 217, 223, 238, 252, 256, 256, 259, 261, 271, 287, 287, 313, 347, 358, 358, 364, 364, 465, 487, 487, 504, 505, 505, 512, 521, 521, 544, 639, 640]}}, "density_of_states": {"bin_width_cm-1": 40, "percent_of_modes": [0, 3, 3, 10, 15, 15, 12, 8, 4, 5, 0, 2, 9, 9, 0, 4, 0], "percent_imaginary": 0.2}, "mean_frequency_cm-1": null, "zero_point_energy_meV_per_atom": null, "vibrational_entropy_J_per_K_mol_atoms": null, "isochoric_heat_capacity_J_per_K_mol_atoms": null}, "ground_state": {"method": "r²SCAN", "program": "our DFT code", "energy_above_hull_meV_per_atom": 59, "magnetic_order": "ferromagnetic"}, "notes_on_the_results": {"notes": ["The imaginary modes weren't calculated again with more k-points, although too few can make one where the bands are steep.", "There are imaginary modes at 1 of the 4 wavevectors that were calculated. The lowest calculated mode is 47i cm⁻¹ at the zone-boundary point q = (0, 0, 1). It has 46% of its kinetic energy on Fe and 45% on Co. Co moves furthest. So in r²SCAN the crystal would distort at 0 K, but that functional can invent such a mode in a magnetic metal. In our test it gave a stable ferromagnet (hcp Co) a mode of about 250i cm⁻¹ in two codes, where PBEsol has a real one at 266 cm⁻¹.", "The sums over the modes don't count as values, since they need every mode to be real. With every imaginary mode, which is 0.2% of all, taken as a real one of the same size, the sums over the zone give a mean frequency of 298 cm⁻¹, a zero-point energy of 55.4 meV per atom, and at 298 K an entropy of 21.9 and a heat capacity of 20.6 J/(K·mol of atoms). The lowest gap in the spectrum runs from 372 to 465 cm⁻¹.", "The forces are those of its calculated ferromagnetic order at 0 K."]}, "run_times": {"this_property": ["Our DFT code, r²SCAN single point, 36 runs (spin-polarised): from 25 s (16 atoms, 600 k-points) to 5.4 min (32 atoms, 300 k-points) on 16 vCPUs, summing to 2.1 h.", "phonopy, phonon spectrum and thermal properties from given force constants (16 atoms): 2 s on 4 vCPUs (AMD EPYC).", "phonopy, phonon density of states from given force constants (16 atoms): 2 s on 4 vCPUs (AMD EPYC).", "phonopy, phonon dispersion from given force constants (16 atoms): 1 s on 4 vCPUs (AMD EPYC).", "Together these used 33 vCPU-hours."]}}